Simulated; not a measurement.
{"formula": "Li5TiP3", "space_group": "C2/c", "property": "spin–orbit splittings at the band edges", "method": {"name": "r²SCAN with spin–orbit coupling", "program": "dft", "known_error": "In our tests on 11 semiconductors with no atom heavier than tellurium, r²SCAN's split-off energies were typically 5% under the measured ones (in Carrier and Wei, arXiv:cond-mat/0403409), while its gaps are usually too narrow, and its spin splittings have had only one test against measurement (Sakano et al., arXiv:1205.3005)."}, "notes": ["The bands, and so the gap, were made self-consistent with spin–orbit coupling, with no atom moved.", "The crystal has an inversion, which with time reversal keeps every level twofold, so no band's spins are split.", "Coordinates of k are in the reciprocal axes of the conventional cell."], "structure": {"cell": {"a": 13.05, "b": 5.875, "c": 8.223, "beta": 108.35}, "sites": [["Li", "4e", 0, 0.2716, 0.25], ["Li", "8f", 0.1703, 0.2411, 0.5733], ["Li", "8f", 0.1716, 0.2602, 0.0976], ["Ti", "4e", 0, 0.766, 0.25], ["P", "4a", 0, 0, 0], ["P", "8f", 0.154, 0.4656, 0.826]], "relaxed_in": "r²SCAN", "starting_structure": "a calculated one from the Materials Project"}, "values": {"r²SCAN_gap_without_the_coupling_eV": 0.86, "r²SCAN_gap_with_the_coupling_eV": 0.86, "valence_top_at": "near k = (0, 0.58, 0)", "conduction_bottom_at": "Γ", "valence_spin_splitting_meV": 0, "valence_spin_splitting_coefficient_α_eV_Å": 0, "conduction_spin_splitting_meV": 0, "conduction_spin_splitting_coefficient_α_eV_Å": 0}, "ground_state": {"method": "r²SCAN", "program": "dft", "energy_above_hull_meV_per_atom": 12, "magnetic_order": "none"}, "notes_on_the_results": {"notes": ["Without the coupling, neither edge is a threefold level that lies clear of the other bands, so no split-off energy is given.", "The remaining notes are on the crystal's structure and ground state.", "At its size, the gap in r²SCAN is typically 20 to 40% too narrow, by our tests, and can be under half the real one."]}, "run_times": {"this_property": ["r²SCAN+SOC single point with band energies (18 atoms, 50 k-points, with a search for the band edges over many further k-points): 18 s on 16 vCPUs (Intel Xeon)."]}}